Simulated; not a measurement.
{"formula": "ScNiB4", "space_group": "I4/mmm", "property": "plasma frequency and Fermi velocity", "method": {"name": "r²SCAN", "program": "The DFT code and BoltzTraP2 26.3.1", "known_error": "In our tests on 28 metals, its plasma frequencies missed the measured ones by 13% in the median and were mostly too high, most of all in the magnets Fe and FeSn, at 1.7 and 2.6 times the measured."}, "notes": ["BoltzTraP2 interpolated the bands from 641 irreducible k-points. The sums over the Fermi surface are at 300 K, without spin–orbit coupling. The plasma frequency is Drude's, unscreened. All electrons are taken to have one mean free path λ, which isn't calculated. Correlations that make electrons heavier are left out."], "caution": "The crystal's structure or ground state is in some doubt; see the notes after the results.", "values": {"plasma_frequency_eV": 2.73, "rms_fermi_velocity_1e5_m_per_s": 3.17, "resistivity_times_mean_free_path_1e-16_ohm_m2": 22.7, "lowest_plasma_frequency_eV": 2.67, "highest_plasma_frequency_eV": 2.83, "resistivity_times_mean_free_path_along_best_axis_1e-16_ohm_m2": 20.9, "resistivity_times_mean_free_path_along_worst_axis_1e-16_ohm_m2": 23.6}, "structure": {"cell": {"a": 7.33, "c": 8.355}, "sites": [["Sc", "4d", 0, 0.5, 0.25], ["Sc", "4e", 0, 0, 0.3011], ["Ni", "8i", 0.2286, 0, 0], ["B", "16l", 0.2243, 0.3888, 0], ["B", "16m", 0.2311, 0.2311, 0.154]], "relaxed_in": "r²SCAN", "starting_structure": "a guess, made by putting other elements into another crystal's structure, and relaxing or resizing it with learned potentials"}, "ground_state": {"method": "r²SCAN", "program": "dft", "energy_above_hull_meV_per_atom": 74, "magnetic_order": "none"}, "notes_on_the_results": {"notes": ["The plasma frequency is 2.67 eV in the ab plane and 2.83 along c, with a root mean square of 2.73. On their own k-mesh, these sums have 0.27 states per eV and atom at the Fermi level.", "The resistivity times λ is 23.6 × 10⁻¹⁶ Ω m² in the ab plane and 20.9 along c, with a harmonic mean of 22.7.", "The remaining notes are on the crystal's structure and ground state.", "The crystal lies 74 meV per atom above another structure of this formula, one from the Materials Project in space group Pbam."]}, "run_times": {"this_property": ["r²SCAN single point with band energies, 7 runs (24 atoms, 192 k-points): from 10 s (bands at 244 k-points) to 60 s (bands at 320 k-points) on 16 vCPUs, summing to 3.9 min.", "BoltzTraP2, band interpolation and Boltzmann transport, 4 runs (24 atoms): from 2 s (6 bands, 40 irreducible k-points) to 5 s (7 bands, 641 irreducible k-points) on 4 vCPUs (Intel Xeon), summing to 12 s.", "Together these used 63 vCPU-minutes."]}}